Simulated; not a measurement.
{"formula": "NbN", "space_group": "Fm-3m", "property": "the elastic constants, and the bulk, shear and Young's moduli", "method": {"name": "small strains, starting from the crystal as relaxed in r²SCAN", "program": "VASP 6.6.1", "run_in": "r²SCAN", "as_run": ["VASP strained the relaxed crystal, in r²SCAN."], "in_general": "The cell is strained slightly along each independent direction, its atoms are relaxed, and the elastic constants are read from the stresses, in the ground state's own method and magnetic order. The moduli are Hill's means for a dense polycrystal at 0 K. They say how a perfect crystal gives at first, and nothing of when it yields or breaks. Our DFT code, VASP or ABINIT gives the forces and stresses, and our own scripts fit the constants to them. Outside our DFT code they also relax the atoms, and they correct VASP's stress for its cutoff."}, "notes": ["VASP strained the relaxed crystal, in r²SCAN."], "caution": "Some of these results are doubtful; see the notes after them.", "values": {"bulk_modulus_in_GPa": 325, "shear_modulus_in_GPa": 132, "Young's_modulus_in_GPa": 349}, "structure": {"cell": {"a": 4.411}, "sites": [["Nb", "4a", 0, 0, 0], ["N", "4b", 0.5, 0.5, 0.5]], "relaxed_in": "r²SCAN", "starting_structure": "a measured one from the Crystallography Open Database"}, "notes_on_the_results": {"notes": ["Elastic constants in GPa (atoms relaxed under strains of about 2%): C₁₁ = 701, C₁₂ = 137, C₄₄ = 75.0.", "A polycrystal, by Hill's mean: bulk modulus 325 GPa, shear modulus 132 GPa, Young's modulus 349 GPa, Poisson's ratio 0.32. The crystal is so anisotropic that the mean is only a rough guide, since Reuss's and Voigt's bounds put the shear modulus between 106 and 158 GPa."]}, "run_times": {"this_calculation": ["The learned potential PET-OMat, finite-difference Hessian to precondition DFT's relaxation, 2 runs (2 atoms): 1 s each on 4 vCPUs (AMD EPYC).", "VASP, r²SCAN relaxation in a fixed cell for the elastic constants, 2 runs (2 atoms, 26×26×26 k-mesh, 1 step): 2.4 to 3.6 min each on 16 vCPUs (AMD EPYC).", "Together these used 96 vCPU-minutes."]}}